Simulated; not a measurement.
{"formula": "SrB2Se6", "space_group": "Cmc2_1", "property": "large polarons", "method": {"name": "r²SCAN+rVV10, by Fröhlich's model and Feynman's solution of it, from the band masses, the Born charges and the vibrations at Γ, with the response to a field in r²SCAN", "program": "dft", "known_error": "In our tests on six simple semiconductors and halides, the electrons' coupling lay within 20% of the value that follows from measurements in five (listed by Devreese, arXiv:cond-mat/0004497) and was half of it in CuCl (whose measured phonon we took from memory), and holes, edges of d or f bands and compounds of Pb, Bi or Po weren't tested."}, "notes": ["Spin–orbit coupling is left out. Where an edge is made of the levels of Se, other than s levels, it can change that carrier's mass severalfold, and the other values change with the mass.", "Masses are in electron masses, at the polar phonons' energy from each band edge, and α is the Fröhlich coupling. The model leaves out short-range forces, which can trap a carrier whatever its α.", "Here k is in the reciprocal vectors of the cell that is given.", "The remaining notes are on the crystal's structure and ground state.", "The gap in r²SCAN+rVV10 is typically 20 to 30% too narrow, by our tests."], "caution": "Some of these results are doubtful; see the notes after them.", "structure": {"cell": {"a": 12.31, "b": 6.878, "c": 10.429}, "sites": [["Sr", "4a", 0, 0.2133, 0], ["B", "8b", 0.1074, 0.2818, 0.4418], ["Se", "4a", 0, 0.1561, 0.3109], ["Se", "4a", 0, 0.3477, 0.5905], ["Se", "8b", 0.1776, 0.4858, 0.8547], ["Se", "8b", 0.2071, 0.0924, 0.531]], "relaxed_in": "r²SCAN+rVV10", "starting_structure": "a guess, made by putting other elements into another crystal's structure, and relaxing or resizing it with learned potentials"}, "values": {"electron_frohlich_coupling": 1.85, "electron_polaron_binding_meV": 32, "electron_polaron_mass_m_e": 1.3, "hole_frohlich_coupling": null, "hole_polaron_binding_meV": null, "hole_polaron_mass_m_e": null, "mean_longitudinal_polar_phonon_meV": 16}, "ground_state": {"method": "r²SCAN+rVV10", "program": "dft", "energy_above_hull_meV_per_atom": 17, "magnetic_order": "none"}, "notes_on_the_results": {"notes": ["ε∞ is 5.65 and ε₀ is 8.78, and 1/ε∞ − 1/ε₀, as a mean over directions, is 0.0626. The longitudinal polar modes that screen most lie between 7 and 71 meV. One mean stands for them only roughly.", "Electrons, at Γ: the conductivity mass is 0.86, and α uses ⟨√m⟩² = 0.94. Summed over the polar modes, α is 1.85, and with a mean phonon of 17 meV the length √(ħ/2mω) is 15.6 Å. The polaron is bound by 31.8 meV, and its mass is 1.3. With the band's anisotropy, the coupling is taken to add to the polaron's mass as α = 2.10 would in a round band. By direction and band, the masses run from about 0.61 to 2.5 or more, so one mass stands for them only roughly.", "Holes, at a point near k = (0.11, 0.4, 0): the conductivity mass is 1.6, and α uses ⟨√m⟩² = 2.1. Summed over the polar modes, α is 2.76, and with a mean phonon of 17 meV the length √(ħ/2mω) is 10.4 Å. The polaron is bound by 47.8 meV, and its mass is 4.1. With the band's anisotropy, the coupling is taken to add to the polaron's mass as α = 3.97 would in a round band. By direction and band, the masses run from about 0.69 to 10 or more, so one mass stands for them only roughly. None of these numbers for the holes counts as a value, since in r²SCAN+rVV10 another valley at a point near k = (0.78, 0, 0), or a flat stretch of the band, lies within 0.05 eV of their edge, and the model leaves that out.", "The remaining notes are on the crystal's structure and ground state.", "Learned potentials relaxed some other structures of this formula and put them higher, and DFT didn't calculate them, so one may still be lower."]}, "run_times": {"this_property": ["r²SCAN+rVV10 finite-difference Γ-point phonons with their ground state (18 atoms, 48 k-points): 7.1 min on 16 vCPUs (Intel Xeon).", "r²SCAN DFPT permittivity and Born charges with their ground state (18 atoms, 48 k-points, further k-points of its own for the field's response): 32 s on 16 vCPUs (AMD EPYC).", "r²SCAN+rVV10 single point with band energies, 2 runs (18 atoms, 24 k-points): 36 s (bands at 56 k-points) and 99 s (bands at 197 k-points) on 16 vCPUs (Intel Xeon).", "r²SCAN+rVV10 single point with band energies, 3 runs (18 atoms, 24 k-points): from 25 s (bands at 1 k-point) to 40 s (bands at 13 k-points) on 4 vCPUs (Intel Xeon), summing to 98 s.", "Together these used 2.7 vCPU-hours."]}}